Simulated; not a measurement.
{"formula": "MnSc3O7", "space_group": "P2_1", "property": "orbital make-up of the electronic states", "method": {"name": "r²SCAN+U (U = 1.7 eV on Mn), with Löwdin's projections of the states", "program": "our DFT code", "known_error": "In our tests on eleven compounds of Cr to Ni, VASP's U, which acts on other orbitals than our DFT code's, gave the d states 1 to 9 points more of the valence edge, in one made the lowest empty state another band's, and moved the d states' centre up by up to 0.4 eV and the anion's p down by up to 0.6 in the five where those were compared, while another choice of orbitals often changes a share by 10 to 60% of itself."}, "notes": ["Our DFT code projects the states on free atoms' orbitals, made orthogonal by Löwdin's method, and our own script averages over energy, so counts and shares are approximate.", "A shell's centre is the mean energy of the middle 80% of its filled states, over all its element's atoms, and its marks are the means around their 10% and 90% points. Its count includes its share of the bonds, so a formally empty shell has one too.", "What a shell has below the lowest energy that is counted, as in the 2s bands of N, O and F, is left out, so its count can be short.", "Energies are from the valence-band top, and states are counted down to −12 eV. A shell may have gaps between its marks, so its centre is a mean and needn't be a level. Weight in a distant band can pull a mark far out, and the centre too.", "The U lowers the filled states of the shell that it acts on and raises the empty ones, so these figures depend on its size.", "The shares of the highest filled and the lowest empty state are means over any states that are degenerate with them. Those within 0.3 eV can differ, since a flatter band nearby can outweigh that state.", "The rest of the states lies in shells that aren't named, such as most elements' outer s, or in no orbital, as between the atoms. Most metals' empty p shells aren't projected on, so their neighbours' counts and shares take in part of that weight.", "The d shell of Sc is wide enough to take in part of the neighbours' states, so its weight in the filled states can be too high.", "The remaining notes are on the crystal's structure and ground state.", "In our tests on oxides, the gap in r²SCAN with a U missed measured ones by 0.5 eV on average, and was about as often too wide as too narrow.", "r²SCAN+U can choose the wrong magnetic order, or give one to a crystal that really has none."], "caution": "The crystal's structure or ground state is in some doubt; see the notes after the results.", "values": {"filled_shells": {"Mn 3d": {"electrons_per_atom": 4.7, "centre_eV": -3.7, "lower_mark_eV": -5.5, "upper_mark_eV": -1.0}, "Sc 3d": {"electrons_per_atom": 1.1, "centre_eV": -2.62, "lower_mark_eV": -4.5, "upper_mark_eV": -0.9}, "O 2p": {"electrons_per_atom": 4.9, "centre_eV": -2.31, "lower_mark_eV": -4.6, "upper_mark_eV": -0.6}}, "shares_within_0.3_eV_of_the_valence_band_top_percent": {"O 2p": 91, "Mn 3d": 4, "Sc 3d": 3, "the rest": 2}, "shares_within_0.3_eV_of_the_conduction_band_bottom_percent": {"O 2p": 88, "Sc 3d": 5, "Mn 3d": 4, "the rest": 3}, "shares_of_the_highest_filled_state_percent": {"O 2p": 96, "Sc 3d": 2, "Mn 3d": 1, "the rest": 1}, "shares_of_the_lowest_empty_state_percent": {"O 2p": 86, "Mn 3d": 6, "Sc 3d": 6, "the rest": 3}}, "structure": {"cell": {"a": 5.952, "b": 6.881, "c": 6.101, "beta": 110.21}, "sites": [["Mn", "2a", 0.0017, 0, 0.4949], ["Sc", "2a", 0.0029, 0.2623, 0.9621], ["Sc", "2a", 0.4576, 0.7422, 0.5143], ["Sc", "2a", 0.4694, 0.0131, 0.9521], ["O", "2a", 0.0751, 0.7507, 0.4231], ["O", "2a", 0.0813, 0.9719, 0.8251], ["O", "2a", 0.0973, 0.542, 0.8365], ["O", "2a", 0.3127, 0.4504, 0.5408], ["O", "2a", 0.3323, 0.0326, 0.5782], ["O", "2a", 0.3745, 0.2487, 0.1307], ["O", "2a", 0.3832, 0.7866, 0.1568]], "relaxed_in": "r²SCAN+U (U = 1.7 eV on Mn)", "starting_structure": "a calculated one from the Alexandria database"}, "ground_state": {"method": "r²SCAN+U", "program": "our DFT code", "energy_above_hull_meV_per_atom": 97, "magnetic_order": "antiferromagnetic"}, "notes_on_the_results": {"notes": ["The remaining notes are on the crystal's structure and ground state.", "The crystal's relaxation began in space group C222_1 with 22 atoms in the primitive cell, and didn't keep that symmetry.", "Against the structure on which the magnetic orders were first compared, the lowest one's relaxation strains the crystal by up to 1.8% and shifts atoms by up to 0.26 Å."]}, "run_times": {"this_property": ["Our DFT code, r²SCAN+U single point with density of states (44 atoms, 75 k-points, 360-point k-mesh for the density of states, spin-polarised): 9.3 min on 16 vCPUs (AMD EPYC)."]}}